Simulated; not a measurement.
{"formula": "Zn3As2", "space_group": "P4_2/nmc", "property": "an insulator's quasiparticle gap, with spin–orbit coupling", "method": {"name": "G₀W₀ with spin–orbit coupling, starting from the crystal as relaxed in r²SCAN", "program": "dft", "run_in": "G₀W₀ with spin–orbit coupling", "as_run": ["G₀W₀ from r²SCAN, by the DFT code, on the structure that r²SCAN relaxed in the DFT code, with the screening's full dependence on frequency and without phonons. Each band edge is then moved as spin–orbit coupling moves it in r²SCAN."], "by_quantity": ["band gap, least direct gap: G₀W₀ from r²SCAN, plus r²SCAN's shift by spin–orbit coupling"], "in_general": "One step of many-body perturbation theory corrects the band edges, usually r²SCAN's. With elements beyond Ni, each then moves as spin–orbit coupling moves it in r²SCAN. Excitons and phonons are left out. On 23 heavy-atom crystals it missed measured gaps by 0.2 eV on average and 0.9 at worst, mostly too wide. Beyond those, CsF's was 0.8 too narrow. Copper's filled d levels make gaps about 1 eV too narrow, probably partly because our basis is incomplete. The DFT code calculates the quasiparticle levels, and r²SCAN's with and without the coupling. Our own scripts extrapolate the first in plane waves and k-points, interpolate them onto the crystal's denser bands, and add the coupling's effect.", "caveats": ["No parameter was fitted to measurement, but r²SCAN is G₀W₀'s usual start here because it came nearest to measured gaps in tests, which may have included this crystal."]}, "notes": ["G₀W₀ from r²SCAN, by the DFT code, on the structure that r²SCAN relaxed in the DFT code, with the screening's full dependence on frequency and without phonons. Each band edge is then moved as spin–orbit coupling moves it in r²SCAN."], "caution": "Some of these results are doubtful; see the notes after them.", "structure": {"origin_choice": 2, "cell": {"a": 8.316, "c": 11.736}, "sites": [["Zn", "8g", 0.25, 0.0302, 0.136], ["Zn", "8g", 0.25, 0.5029, 0.3951], ["Zn", "8g", 0.25, 0.5285, 0.8607], ["As", "4c", 0.75, 0.25, 0.0022], ["As", "4d", 0.25, 0.25, 0.4962], ["As", "8f", 0.002, 0.998, 0.25]], "relaxed_in": "r²SCAN", "starting_structure": "a calculated one from the Materials Project"}, "values": {"band_gap_by_G₀W₀_plus_r²SCAN's_shift_by_spin–orbit_coupling_in_eV": 0.49, "least_direct_gap_by_G₀W₀_plus_r²SCAN's_shift_by_spin–orbit_coupling_in_eV": 0.49, "excess_of_the_least_direct_gap_over_the_band_gap_by_G₀W₀_plus_r²SCAN's_shift_by_spin–orbit_coupling_in_eV": 0}, "notes_on_the_results": {"notes": ["Band gap in G₀W₀, with spin–orbit coupling: 0.49 eV, direct, at Γ. Without the coupling the band gap is 0.57 eV. The steps and the error that follow are of that gap.", "In r²SCAN, G₀W₀'s two edge states lie 0.22 eV apart. With bare exact exchange in place of r²SCAN's exchange and correlation they would lie 5.3 eV apart, so screening takes back 4.8 eV. The quasiparticles' weights Z are 0.75 at the top and 0.76 at the bottom.", "Convergence: 8 k-points, with the screening and the empty bands cut off at 100 eV, give an unconverged 0.54 eV. Extrapolating the mesh, from 4 and 8 points, changes that by +0.02 eV. Extrapolating the basis, by runs with harder PAW files and cutoffs of up to 260 eV on a coarser mesh, and by a remainder that is fitted to higher cutoffs in small cells, changes it by +0.01 eV. The numerical error is about ±0.06 eV, mostly from the basis.", "So narrow a gap in r²SCAN screens too strongly, and one step of GW from it is unreliable. With the coupling, r²SCAN's least direct gap is 0.13 eV. Its bands are taken not to be inverted, since the states on the gap's two sides don't exchange their weights on the elements."], "on_the_method": {"caveats": ["So narrow a gap in r²SCAN screens too strongly, and one step of GW from it is unreliable.", "The numerical error is about ±0.06 eV, mostly from the basis."], "uncertainty_of_the_calculation": {"band gap": "0.06 eV"}}}, "run_times": {"this_calculation": ["G₀W₀@r²SCAN quasiparticle energies with their ground state, 2 runs (40 atoms): 3.2 min (1 k-point, 2,343 bands, 105 eV screening cutoff) and 20 min (4 k-points, 2,107 bands, 100 eV screening cutoff) on 16 vCPUs.", "G₀W₀@r²SCAN quasiparticle energies with their ground state, 3 runs (40 atoms): from 8.6 min (1 k-point, 4,266 bands, 165 eV screening cutoff) to 86 min (1 k-point, 8,087 bands, 260 eV screening cutoff) on 60 vCPUs (AMD EPYC), summing to 1.8 h.", "G₀W₀@r²SCAN quasiparticle energies with their ground state (40 atoms, 1 k-point, 2,107 bands, 100 eV screening cutoff): 23 min on 4 vCPUs (AMD EPYC).", "r²SCAN single point with band energies, 2 runs (40 atoms, 36 k-points): 18 s (bands at 7 k-points) and 36 s (bands at 1 k-point) on 16 vCPUs.", "r²SCAN+SOC single point with band energies, 2 runs (40 atoms, 36 k-points): 12 min (bands at 7 k-points) and 55 min (with a search for the band edges over many further k-points) on 16 vCPUs (AMD EPYC).", "Together these used 134 vCPU-hours."]}}